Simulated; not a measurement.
{"formula": "BaSr2O3", "space_group": "P-3m1", "property": "point defect", "of": {"defect": "interstitial Ba"}, "method": {"name": "HSE06 supercell at one k-point, with the atoms held where r²SCAN left them after a search in PBEsol, and corrected for its size", "program": "VASP 6.6.1, with our DFT code for the band gap and the permittivities, and pydefect 0.10.1 for the correction", "known_error": "This sort of defect wasn't checked systematically, but donors' levels deeper than 0.1 eV were 0.3 eV from measured ones on average, and anion vacancies' 0.5 eV."}, "notes": ["Charges from +2 to −2 were calculated, in a supercell of 54 atoms whose images lie 11.2 Å apart. There, at one mean-value k-point, away from Γ, VASP relaxed eleven defect structures with PBEsol, and then, with r²SCAN, the best at each charge that the defect held. A relaxation stops, often at its first step in the second functional, once it is predicted to gain under 4 meV more in the first or 8 meV in the second, and that gain is counted. One that runs out of steps may have up to 50 meV left. The size correction (after Kumagai and Oba) uses a static permittivity of 23 to 25 by axis.", "The remaining notes are on the crystal's structure and ground state.", "The gap in r²SCAN is typically 20 to 30% too narrow, by our tests."], "caution": "Some of these results are doubtful; see the notes after them.", "values": {"host_band_gap_eV": 4.16, "stable_charges": [2, 0], "further_charges_may_be_stable": true, "transition_levels": [{"charges": "+2/0", "above_valence_band_eV": 3.93, "below_conduction_band_eV": 0.23}]}, "structure": {"cell": {"a": 3.731, "c": 9.195}, "sites": [["Ba", "1a", 0, 0, 0], ["Sr", "2d", "1/3", "2/3", 0.3404], ["O", "1b", 0, 0, 0.5], ["O", "2d", "1/3", "2/3", 0.8189]], "relaxed_in": "r²SCAN", "starting_structure": "a calculated one from the Open Quantum Materials Database"}, "ground_state": {"method": "r²SCAN", "program": "our DFT code", "energy_above_hull_meV_per_atom": 20, "magnetic_order": "none"}, "notes_on_the_results": {"notes": ["VASP then ran HSE06 on four of the defect's structures and on the perfect cell, with the atoms held. Those are the states that were stable in r²SCAN or might become so, and the hybrid hasn't tested any other charge. The valence-band top is the perfect cell's highest level, moved by r²SCAN's step from its k-point to the true top, and the gap of 4.2 eV is HSE06's by our DFT code.", "A carrier is widely spread in the hybrid. In so small a cell its exchange with itself and the size correction then make its level too deep, so that isn't settled.", "A charge of −1 isn't counted, since its last carriers are probably the band's own, which only so small a cell holds near the defect.", "As the Fermi level rises through the gap, the defect's charge seems to go from +2 to 0, then −1. (+2/0) lies 3.93 eV above the valence-band top and 0.23 eV below the conduction-band bottom. It takes more than one electron at once, but there the charge +1 lies 0.02 eV higher, so near that a negative U isn't shown. (0/−1) isn't settled, and came out 4.13 eV above the valence-band top and 0.02 eV below the conduction-band bottom.", "Counting from the valence-band top, the study from r²SCAN's energies, in the same gap, has (+2/0) at 3.88 eV. Not all of that study's levels are settled.", "At a charge of +2, it has 3 O at 2.48 Å and 1 Sr at 2.84 Å, and one Sr atom has moved 2.1 Å away from it. At a charge of 0, with two unpaired electrons and 40% of the atoms' spin on two Ba, it has 4 O at 2.45 to 2.51 Å, 3 Sr at 2.88 Å and 1 Ba at 2.95 Å, and one Ba atom has moved 0.9 Å away from it. At a charge of −1, with one unpaired electron and 59% of the atoms' spin on four Ba, it has 4 O at 2.46 to 2.51 Å, 3 Sr at 2.86 Å and 1 Ba at 2.93 Å, and one Ba atom has moved 0.9 Å away from it.", "At a charge of −1 a carrier has a wide orbital, which in so small a cell gains up to 0.13 eV too much by exchange with itself, so it may be bound that much less.", "At a charge of −1 the defect has more electrons than its kind usually holds. The extra electrons may be trapped on the host's atoms beside it, and no run shows whether they would be lower if trapped far away.", "Each charge's spin was chosen at a k-point that splits degenerate levels, and in PBEsol unless another came close there, so a higher one may be the true one. Only its likeliest places were calculated, so a lower one may have been missed. At a charge of +2 it has pushed one Sr so far that it may have taken that atom's site, and left that atom as the interstitial. The two may then cost less apart. Only the nearest neighbours are listed, so longer bonds may be left out.", "HSE06 often makes so wide a gap too narrow, by a few tenths of an eV or, in the widest, by over 2 eV, so levels may lie further from one edge or both than is given, and one just inside the true gap may be missed."]}, "run_times": {"this_property": ["Our DFT code, r²SCAN single point (6 atoms, 72 k-points): 3 s on 4 vCPUs (Intel Xeon 6975P-C).", "Our DFT code, HSE06 single point with band energies (6 atoms, 50 k-points, bands at 1 k-point): 14 s on 16 vCPUs (AMD EPYC).", "Our DFT code, r²SCAN single point with band energies (6 atoms, 243 k-points, bands at 4 k-points): 5 s on 4 vCPUs (Intel Xeon 6975P-C).", "Our DFT code, r²SCAN DFPT Γ-point phonons, permittivity and Born charges with their ground state (6 atoms, 72 k-points, further k-points of its own for the field's response): 23 s on 4 vCPUs (Intel Xeon Platinum 8488C).", "pydefect, finite-size charge corrections, 15 runs: 2 to 3 s each on 4 vCPUs, summing to 34 s.", "Its runs, timed or not, include those on the perfect crystal, and the semilocal search for the defect's structures."]}}